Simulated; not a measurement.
{"material": "amorphous SiO₂/largely crystalline HfO₂ with an oxide layer of 75% Zr and 25% P", "family": "dipole layers between amorphous silica and largely crystalline hafnia", "design": {"dopant": "P", "codopant": "Zr", "share": 75}, "added_cations_1e14_per_cm2": {"P": 1.81, "Zr": 5.44}, "method": "Learned potentials made this structure. NEP89 quenched the two films, and PET-MAD relaxed them, and then, with every mass set to 25 u, melted the middle of the stack at 5000 K, held it at 3200 K for 4.5 ps, cooled it to 1400 K in 9 ps and then to 100 K, and relaxed it. r²SCAN at 500 eV (PAW, Γ point, dipole correction) then relaxed it for up to 12 steps, towards 0.12 eV/Å. Atoms tagged 0 stayed where the potentials put them, and those tagged 2 moved as one body. The undoped stacks' and crystalline oxides' values were calculated beforehand in the DFT code, with the same PAW files. A threshold shift is the vacuum step of a blank, which is the same stack with a layer of HfO₂, less this stack's. In trials with P alone, no chain of bonds joined the silica to the hafnia in 3 of 16 cells. The shift of such a cell is that of two separate faces with the oxide between them, and not of a bonded gate stack.", "check_against_measurements": "This method missed its check: for six elements, differences between mean shifts were 0.32 V off, where 0.25 was allowed and predicting no change gives 0.44. That supports a large change's direction, and not its size. The other quantities are unchecked. No measured shift was compared for P. No measured shift was compared for Zr.", "limits": "There is no silicon channel, gate metal or fixed charge, and the layer was put at the interface by hand. The potentials have no explicit long-range electrostatics. PET-MAD's energies favour large dipoles more than r²SCAN's do, so it probably exaggerates differences between layers. The slab's free faces can set its gap. The melt's height is fixed by an assumed volume for each oxide, which the added thickness mostly repeats.", "note": "This is one small glass. Its step scatters from glass to glass by 0.6 to 1.2 V, depending on the layer, so only the mean of many is a prediction. A state's shares are as the DFT code divides it among the atoms, and another division would give other shares.", "zero_of_the_shifts": "The blank only adds HfO₂ to HfO₂, which should shift nothing, yet its vacuum step lies 0.26 ± 0.05 V from that of the stack with no layer, for an unknown cause. So the zero of these shifts is unsure by about that much, and those from the blank were mostly more negative than the measured ones. This layer's mean shift is negative from the blank and positive from the stack with no layer, so the calculation doesn't show which way it moves a threshold.", "threshold_shift_of_all_cells_V": {"mean": -0.114, "standard_error": 0.075, "cells": 125, "mean_from_the_stack_with_no_layer": 0.138}, "r2SCAN": {"vacuum_step_hafnia_less_silica_eV": -2.171, "slab_gap_eV": 4.0, "highest_filled_state_shares": {"Si": 0.0, "O": 0.95, "Hf": 0.03, "Zr": 0.02, "P": 0.0}, "lowest_empty_state_shares": {"Si": 0.0, "O": 0.39, "Hf": 0.61, "Zr": 0.0, "P": 0.0}, "threshold_shift_V": 0.377, "largest_force_left_eV_per_angstrom": 0.546, "dopants": {"P": {"effective_coordination_number": 3.97, "oxygen_bond_angstrom": 1.534, "share_of_its_oxygens_on_Si": 0.12, "share_of_its_oxygens_on_Hf": 0.38}, "Zr": {"effective_coordination_number": 4.36, "oxygen_bond_angstrom": 2.018, "share_of_its_oxygens_on_Si": 0.26, "share_of_its_oxygens_on_Hf": 0.39}}, "Si_O_Si_bridges": 46, "oxygens_on_one_Si": 5, "O_O_bonds": 0}, "structure_from_the_learned_potentials": {"cell_angstrom": [10.5, 10.5, 29.0], "elements": "Si O O Si O O Si O O O O O O O O O O O Si Si O Si O O O O Si Si O O Si O O Si Si O Si O Si Si O O O O Si Si O O O O O O O Si Si O O O Si Si Si O O Si O O O Si O O O Si O O O O Hf O O O O Hf O O O O Hf O O O O O O Hf O Hf O O Hf O O O O Hf Hf Hf Hf Hf O Hf Hf Hf Hf O Hf Hf Hf O Hf O O O O Hf O Hf O O O O O O O O O O Hf O O Hf O Hf O O O Zr Zr O O Zr O O O Zr O Zr O O O O O O O O P P Zr O O", "tags": "0010011010001101100100001001101110110010011110000110110111001001011101011112112111121122221212222122122211212111212211221112211122121222112221121111111111111111111111111", "positions_angstrom": [[9.808, 4.388, 5.82], [6.827, 3.411, 7.614], [9.491, 6.911, 11.929], [0.954, 9.727, 6.268], [6.502, 7.398, 5.272], [4.918, 6.768, 9.746], [3.028, 4.528, 9.042], [2.878, 5.903, 8.176], [8.492, 7.571, 9.602], [0.759, 0.532, 5.282], [5.803, 4.938, 5.824], [9.678, 7.114, 7.276], [6.254, 2.814, 12.556], [5.095, 9.814, 9.752], [9.866, 4.404, 7.435], [3.105, 8.433, 8.794], [8.967, 1.454, 11.745], [4.779, 7.23, 7.109], [6.358, 0.833, 6.256], [8.332, 0.234, 10.934], [8.28, 4.0, 5.426], [10.03, 7.358, 5.712], [0.396, 3.266, 5.328], [7.738, 0.859, 7.154], [6.185, 4.451, 9.939], [0.888, 8.255, 5.586], [6.811, 3.658, 6.018], [9.426, 8.073, 10.81], [2.794, 9.433, 11.118], [4.859, 0.7, 6.972], [10.448, 4.002, 8.986], [0.988, 8.982, 12.943], [4.432, 1.134, 11.559], [3.263, 0.778, 7.406], [5.807, 3.339, 8.842], [3.566, 4.812, 10.579], [3.914, 7.117, 8.452], [10.159, 9.804, 7.29], [5.484, 0.734, 10.442], [6.037, 6.415, 6.467], [4.265, 3.652, 8.433], [0.424, 5.188, 12.853], [5.946, 1.841, 9.39], [1.572, 3.897, 8.919], [5.1, 5.428, 10.675], [0.844, 1.93, 6.132], [7.196, 6.24, 7.626], [6.655, 10.052, 5.275], [10.175, 5.834, 5.146], [0.793, 0.549, 11.075], [9.968, 5.07, 10.171], [2.39, 1.992, 6.696], [0.431, 8.517, 10.42], [3.484, 9.701, 9.702], [7.415, 8.677, 5.669], [8.739, 9.311, 11.551], [10.132, 2.617, 9.792], [3.085, 0.647, 9.012], [9.21, 0.554, 7.801], [8.287, 7.394, 8.044], [10.446, 1.92, 11.252], [6.299, 2.237, 5.411], [8.869, 8.301, 5.024], [1.221, 9.546, 11.457], [10.222, 1.77, 7.332], [8.316, 4.575, 12.355], [6.773, 0.331, 11.347], [6.751, 4.293, 12.81], [7.6, 8.695, 7.311], [8.798, 0.276, 9.365], [2.43, 9.941, 6.936], [9.676, 5.278, 11.786], [6.506, 2.808, 19.574], [9.767, 5.504, 20.33], [6.219, 5.49, 20.256], [6.255, 9.179, 23.964], [6.112, 4.414, 18.295], [2.728, 0.858, 20.131], [2.756, 9.182, 23.966], [9.48, 2.808, 19.33], [9.648, 8.058, 20.136], [9.85, 9.491, 18.699], [2.6, 9.323, 16.375], [4.501, 6.776, 21.962], [2.722, 6.017, 20.241], [6.14, 9.678, 14.099], [4.499, 2.778, 23.538], [9.753, 6.74, 23.923], [1.003, 9.501, 22.153], [2.753, 3.927, 23.976], [1.296, 3.454, 18.536], [6.25, 1.486, 23.909], [10.063, 3.936, 16.12], [2.753, 0.116, 22.432], [0.995, 1.53, 21.953], [6.255, 0.117, 22.436], [4.499, 1.526, 21.952], [4.944, 3.955, 16.329], [9.754, 0.12, 22.439], [9.755, 9.184, 23.971], [0.006, 6.301, 17.962], [4.504, 9.499, 22.147], [8.003, 1.53, 21.957], [4.505, 8.032, 23.542], [0.835, 1.816, 19.734], [8.024, 1.552, 19.887], [1.0, 2.778, 23.543], [2.905, 3.631, 17.161], [6.248, 3.927, 23.966], [0.852, 6.834, 19.803], [8.021, 6.778, 19.814], [9.908, 4.363, 18.002], [8.006, 8.033, 23.543], [6.29, 0.351, 20.361], [6.251, 5.367, 22.442], [2.752, 5.368, 22.448], [4.576, 6.844, 19.752], [4.714, 0.308, 18.472], [1.004, 8.034, 23.548], [9.751, 1.488, 23.913], [2.286, 3.166, 15.255], [0.761, 0.492, 18.304], [2.487, 6.934, 14.703], [9.753, 5.37, 22.449], [8.006, 6.778, 21.961], [2.746, 10.045, 18.264], [8.0, 8.103, 18.218], [9.805, 0.435, 20.371], [8.004, 4.252, 22.156], [8.007, 9.501, 22.15], [1.383, 8.651, 19.092], [2.753, 6.739, 23.919], [10.08, 6.754, 14.952], [2.749, 1.485, 23.904], [1.002, 4.254, 22.161], [6.256, 6.737, 23.913], [6.337, 9.496, 18.595], [8.05, 0.155, 18.465], [4.498, 4.25, 22.151], [8.001, 2.781, 23.543], [9.75, 3.929, 23.975], [4.689, 1.729, 19.828], [4.204, 3.395, 18.799], [0.999, 6.781, 21.965], [0.545, 2.819, 12.398], [0.516, 3.239, 14.417], [9.094, 7.335, 16.512], [3.672, 0.81, 14.104], [5.084, 7.671, 15.276], [3.442, 7.284, 16.404], [6.67, 4.445, 14.498], [7.22, 3.452, 16.77], [3.98, 8.339, 18.488], [0.895, 7.068, 13.633], [10.069, 8.936, 16.812], [5.452, 1.029, 13.314], [7.545, 7.924, 15.287], [6.247, 8.058, 20.018], [6.03, 2.033, 15.07], [6.099, 9.492, 16.598], [5.752, 5.466, 12.17], [8.021, 5.356, 18.26], [2.833, 1.436, 17.154], [2.666, 5.585, 17.094], [6.22, 3.422, 15.608], [6.228, 8.707, 15.279], [2.251, 0.719, 15.38], [0.466, 1.324, 14.79], [5.118, 6.107, 17.974]]}, "structure_after_r2SCAN": {"cell_angstrom": [10.5, 10.5, 29.0], "elements": "Si O O Si O O Si O O O O O O O O O O O Si Si O Si O O O O Si Si O O Si O O Si Si O Si O Si Si O O O O Si Si O O O O O O O Si Si O O O Si Si Si O O Si O O O Si O O O Si O O O O Hf O O O O Hf O O O O Hf O O O O O O Hf O Hf O O Hf O O O O Hf Hf Hf Hf Hf O Hf Hf Hf Hf O Hf Hf Hf O Hf O O O O Hf O Hf O O O O O O O O O O Hf O O Hf O Hf O O O Zr Zr O O Zr O O O Zr O Zr O O O O O O O O P P Zr O O", "tags": "0010011010001101100100001001101110110010011110000110110111001001011101011112112111121122221212222122122211212111212211221112211122121222112221121111111111111111111111111", "positions_angstrom": [[9.808, 4.388, 5.82], [6.827, 3.411, 7.614], [10.01, 7.153, 11.699], [0.954, 9.727, 6.268], [6.502, 7.398, 5.272], [4.956, 6.793, 9.689], [3.033, 4.523, 9.042], [2.878, 5.903, 8.176], [8.582, 7.661, 9.578], [0.759, 0.532, 5.282], [5.803, 4.938, 5.824], [9.678, 7.114, 7.276], [6.572, 3.262, 12.575], [5.063, 9.888, 9.973], [9.866, 4.404, 7.435], [3.142, 8.444, 8.88], [9.072, 1.458, 11.792], [4.779, 7.23, 7.109], [6.358, 0.833, 6.256], [8.322, 0.317, 10.953], [8.28, 4.0, 5.426], [10.03, 7.358, 5.712], [0.396, 3.266, 5.328], [7.738, 0.859, 7.154], [6.177, 4.44, 9.952], [0.888, 8.255, 5.586], [6.811, 3.658, 6.018], [9.513, 8.327, 10.709], [2.7, 9.669, 11.147], [4.859, 0.7, 6.972], [10.476, 4.132, 8.948], [0.724, 9.578, 12.834], [4.491, 1.507, 11.556], [3.263, 0.778, 7.406], [5.807, 3.34, 8.835], [3.591, 4.853, 10.568], [3.914, 7.117, 8.452], [10.159, 9.804, 7.29], [5.478, 0.863, 10.501], [6.037, 6.415, 6.467], [4.265, 3.652, 8.433], [0.635, 5.648, 13.013], [5.927, 1.823, 9.311], [1.589, 3.843, 8.92], [5.124, 5.484, 10.633], [0.844, 1.93, 6.132], [7.196, 6.24, 7.626], [6.655, 10.052, 5.275], [10.175, 5.834, 5.146], [1.032, 1.229, 11.173], [10.208, 5.303, 10.074], [2.39, 1.992, 6.696], [0.309, 9.219, 10.268], [3.475, 9.749, 9.755], [7.415, 8.677, 5.669], [8.572, 9.339, 11.538], [9.894, 2.833, 9.73], [3.104, 0.666, 9.007], [9.21, 0.554, 7.801], [8.287, 7.394, 8.044], [10.304, 2.311, 11.218], [6.299, 2.237, 5.411], [8.869, 8.301, 5.024], [1.157, 10.112, 11.388], [10.222, 1.77, 7.332], [8.461, 5.197, 12.348], [6.803, 0.608, 11.382], [6.947, 4.792, 12.782], [7.6, 8.695, 7.311], [8.794, 0.36, 9.382], [2.43, 9.941, 6.936], [10.015, 5.396, 11.738], [6.451, 3.876, 19.519], [9.716, 6.584, 20.192], [6.199, 6.557, 20.121], [6.208, 10.301, 23.833], [6.088, 5.432, 18.189], [2.685, 1.893, 20.021], [2.71, 10.304, 23.835], [9.449, 3.877, 19.27], [9.595, 9.125, 20.006], [9.802, 10.541, 18.539], [2.584, 10.335, 16.284], [4.455, 7.898, 21.831], [2.667, 7.07, 20.138], [6.135, 10.393, 14.043], [4.453, 3.901, 23.407], [9.706, 7.862, 23.792], [0.957, 10.623, 22.022], [2.707, 5.049, 23.844], [1.277, 4.475, 18.439], [6.204, 2.608, 23.778], [9.972, 4.752, 16.129], [2.707, 1.238, 22.302], [0.949, 2.653, 21.822], [6.209, 1.239, 22.305], [4.453, 2.648, 21.821], [4.944, 4.859, 16.188], [9.708, 1.243, 22.308], [9.708, 10.306, 23.84], [0.022, 7.314, 17.842], [4.458, 10.621, 22.016], [7.957, 2.652, 21.826], [4.458, 9.155, 23.412], [0.801, 2.845, 19.605], [7.976, 2.615, 19.75], [0.954, 3.901, 23.412], [2.886, 4.586, 17.044], [6.202, 5.049, 23.835], [0.81, 7.913, 19.684], [7.973, 7.844, 19.677], [9.888, 5.379, 17.957], [7.96, 9.155, 23.412], [6.27, 1.415, 20.233], [6.205, 6.489, 22.311], [2.705, 6.49, 22.317], [4.519, 7.871, 19.617], [4.685, 1.281, 18.371], [0.957, 9.157, 23.417], [9.705, 2.61, 23.782], [2.165, 4.032, 15.193], [0.709, 1.549, 18.155], [2.357, 7.918, 14.683], [9.707, 6.492, 22.318], [7.96, 7.901, 21.83], [2.701, 11.054, 18.156], [7.999, 9.158, 18.091], [9.748, 1.495, 20.233], [7.958, 5.375, 22.025], [7.961, 10.624, 22.019], [1.29, 9.721, 18.977], [2.707, 7.862, 23.788], [9.958, 7.47, 14.868], [2.703, 2.607, 23.773], [0.956, 5.376, 22.03], [6.21, 7.859, 23.782], [6.336, 10.536, 18.45], [8.004, 1.23, 18.298], [4.452, 5.372, 22.02], [7.955, 3.903, 23.412], [9.704, 5.052, 23.844], [4.649, 2.747, 19.693], [4.18, 4.408, 18.675], [0.953, 7.904, 21.834], [-0.023, 3.63, 12.164], [0.347, 4.066, 14.461], [9.115, 8.284, 16.423], [3.696, 1.742, 14.051], [5.021, 8.388, 15.108], [3.39, 8.239, 16.32], [6.8, 5.058, 14.438], [7.163, 4.256, 16.809], [3.825, 9.3, 18.406], [0.806, 7.701, 13.554], [10.059, 9.92, 16.668], [5.499, 1.696, 13.291], [7.483, 8.693, 15.277], [6.192, 9.116, 19.853], [5.981, 2.769, 15.129], [5.911, 10.211, 16.519], [5.8, 5.75, 12.08], [7.995, 6.414, 18.091], [2.825, 2.424, 17.091], [2.626, 6.529, 16.975], [6.217, 4.17, 15.597], [6.149, 9.42, 15.216], [2.253, 1.691, 15.284], [0.466, 2.129, 14.56], [5.044, 7.097, 17.849]]}, "run_times": ["melt and quench of 2 cells with the learned potential PET-MAD, 64 runs (169 atoms): 2,249 to 5,240 s each on 4 vCPUs (AMD EPYC, Intel Xeon).", "r²SCAN relaxation, 126 runs (169 atoms): 118 to 813 s each on 16 vCPUs (AMD EPYC, Intel Xeon).", "HSE06 single point, 3 runs (169 atoms): 500 to 731 s each on 16 vCPUs (AMD EPYC)."]}